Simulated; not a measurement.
{"formula": "LaRuCu", "space_group": "Imma", "property": "electric field gradients and quadrupole couplings", "method": {"name": "r²SCAN", "program": "dft", "known_error": "In our tests on 74 crystals, 83 quadrupole couplings of various elements lay typically 10% from the measured ones, and within 25% four times in five, though small ones can be far off."}, "notes": ["The gradients are for atoms at rest. Vzz is the tensor's principal value of largest size. A coupling is the size of eQVzz/h, for the isotope's tabulated quadrupole moment Q (Stone, IAEA, INDC(NDS)-0833, 2021)."], "caution": "Some of these results are doubtful; see the notes after them.", "structure": {"cell": {"a": 5.099, "b": 5.342, "c": 7.993}, "sites": [["La", "4e", 0, 0.25, 0.6268], ["Ru", "4a", 0, 0, 0], ["Cu", "4c", 0.25, 0.25, 0.25]], "relaxed_in": "r²SCAN", "starting_structure": "a calculated one from the Alexandria database"}, "values": {"sites": {"La": {"Vzz_1e21_V_per_m2": 2.77, "asymmetry": 0.17, "isotope": "139La", "quadrupole_coupling_size_MHz": 13.8, "highest_NQR_line_MHz": 2.95}, "Ru": {"Vzz_1e21_V_per_m2": -5.32, "asymmetry": 0.37, "isotope": "101Ru", "quadrupole_coupling_size_MHz": 59.1, "highest_NQR_line_MHz": 17.3}, "Cu": {"Vzz_1e21_V_per_m2": -5.64, "asymmetry": 0.11, "Vzz_axis": "at 46° to its shortest bond (to Cu)", "isotope": "63Cu", "quadrupole_coupling_size_MHz": 30.0, "highest_NQR_line_MHz": 15.0}}}, "ground_state": {"method": "r²SCAN", "program": "dft", "energy_above_hull_meV_per_atom": 7, "magnetic_order": "none"}, "notes_on_the_results": {"notes": ["Among the atoms of Cu, Vzz lies along 2 different directions.", "By Löwdin's projections, Cu's d orbitals hold 9.68 electrons, and dxy + dx²−y² − (dxz + dyz)/2 − dz² is +0.02, with z along the axis of Vzz. These counts move charge from anions to cations, so they compare only between sites with like neighbours, and to about 0.03 electron. A positive imbalance makes Vzz more positive, but uneven p orbitals, which aren't counted, often outweigh it.", "At La and Ru, a coarser mesh of k-points may change the gradient by up to a quarter, or by 0.04 × 10²¹ V/m² where it is small."]}, "run_times": {"this_property": ["r²SCAN single point with electric field gradients, 2 runs (6 atoms): 13 s (1,944 k-points) and 25 s (3,840 k-points) on 16 vCPUs (AMD EPYC).", "r²SCAN single point (6 atoms, 800 k-points): 35 s on 4 vCPUs (AMD EPYC).", "Together these used 12 vCPU-minutes."]}}